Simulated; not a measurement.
{"formula": "ReBr5", "space_group": "P-1", "property": "magnetic ground state among collinear orders", "method": {"name": "r²SCAN+rVV10", "program": "dft", "known_error": "On oxides and halides that come out as metals without a U in our tests, it told rightly whether a magnet has a net moment or is an antiferromagnet in 25 of 44, and gave moments to 32 of 38 that have no magnetic order. Its competing phases and elements may have used any of our builds. Put on one zero, their energies agreed within 0.13 meV per atom in nine of ten, but about one magnetic run in fifty ended in another state."}, "notes": ["The moments are spins alone, and a site's is that within a sphere whose radius is about 0.4 of its atom's shortest bond. That holds only a third to three quarters of a 4d or 5d ion's spin.", "A label such as Br1 counts that element's sites, in the structure's order.", "The values with spin–orbit coupling rest on a further run, with no atom moved and the spins started along c. All the others leave it out.", "The polarisation is averaged over about 0.1 eV.", "Without a U, r²SCAN+rVV10 can turn an insulating oxide or halide with moments into a metal.", "The magnetic orders were compared without spin–orbit coupling, which is strong on Re, and can change which is lowest.", "r²SCAN+rVV10 can give a metal moments that are too large, or that the real one lacks, and can choose the wrong order."], "caution": "Some of these results are doubtful; see the notes after them.", "values": {"magnetic_order": "ferromagnetic", "kind_of_order_is_decided_in_this_method": true, "net_moment_μB_per_formula_unit": 2.0, "magnetisation_T": 0.14, "site_moments_μB": {"Re": 1.33, "Br1": 0.04, "Br5": 0.06}, "spin_polarisation_at_fermi_level_percent": 100, "whole_band_gap_of_the_insulating_spin_eV": 1.58, "with_spin_orbit": {"sizes_of_spin_moments_μB": {"Re": 1.28}, "net_spin_moment_μB_per_formula_unit": 1.94}, "without_it_on_the_same_k_points": {"sizes_of_spin_moments_μB": {"Re": 1.33}, "net_spin_moment_μB_per_formula_unit": 2.0}, "list_of_orders": [{"order": "parallel spins", "energy_meV_per_magnetic_atom": 0}, {"order": "spins opposed in all of the Re–Re pairs at 3.92 Å, none at 6.05 Å, none at 6.15 Å and all at 7.12 Å", "energy_meV_per_magnetic_atom": 24}, {"order": "spins opposed in half of the Re–Re pairs at 3.92 Å, none at 6.05 Å, half at 6.15 Å and all at 7.12 Å", "energy_meV_per_magnetic_atom": 28}, {"order": "spins opposed in none of the Re–Re pairs at 3.92 Å, all at 6.05 Å, all at 6.15 Å and none at 7.12 Å", "energy_meV_per_magnetic_atom": 28}]}, "structure": {"cell": {"a": 6.351, "b": 6.876, "c": 9.361, "alpha": 109, "beta": 90.3, "gamma": 116.39}, "sites": [["Re", "2i", 0.1009, 0.2103, 0.2159], ["Br", "2i", 0.0739, 0.8141, 0.5596], ["Br", "2i", 0.1276, 0.6173, 0.8506], ["Br", "2i", 0.2526, 0.1955, 0.9538], ["Br", "2i", 0.3133, 0.0013, 0.244], ["Br", "2i", 0.4458, 0.5845, 0.3421]], "relaxed_in": "r²SCAN+rVV10", "starting_structure": "a calculated one from the Open Quantum Materials Database"}, "ground_state": {"method": "r²SCAN+rVV10", "program": "dft", "energy_above_hull_meV_per_atom": 0}, "notes_on_the_results": {"notes": ["By their coarse meshes of k-points, the list's energies can be several meV off.", "This is the lowest state found from 20 collinear starts. The list's distances and energies, per Re, are from rougher runs with fewer k-points, on the structure relaxed from parallel spins. With the two compared states relaxed and with the full k-points, the best other state lies 21 meV per Re higher. The list leaves out further states, from +29 up.", "It is a half-metal, with its gap in the minority spin. The crystal's molecules are separate and have unpaired electrons, so the run could miss a gap that needs those to stay on their own molecules, or the molecules to distort or pair up."]}}